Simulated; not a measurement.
{"series": "The ions of CrO2X2, in the gas", "what_changes": "the ligand X", "about": "These values are gathered from the members' own records, and the series may have further members that aren't given here. A pair of members is compared in the methods that have both. The methods disagree on it if two put it in opposite orders, each by more than any stated margin, and it's otherwise too close to tell if one is within that margin. Signs are counted likewise. A percentage is null where the mean size is within the margin. Agreement between methods doesn't show that they're right.", "quantities": [{"quantity": "the vertical ionisation energy, in eV", "methods_and_checks": ["Single points in PySCF, in a triple-zeta basis with diffuse functions (quadruple zeta for CCSD(T)), on ωB97X-D3(BJ) structures, with a shared spin–orbit shift and, unless the value is vertical, zero-point energy. A member may never have been made. The check that follows covers only the members that are marked as within it. On 24 measured vertical ionisation energies of transition metals' compounds (d⁰ and d¹⁰ halides and oxides, metallocenes and two carbonyls), ωB97M-V is off by a mean of 0.22 eV (2.3%), which passes the limit of 5% that was set beforehand, as do its trends."], "members": [{"member": "CrO2H2 (X = H)", "note": "ωB97M-V is 0.36 eV from CCSD(T) for this value, so the main value is unsure. The double hybrid lies 2.21 eV outside the other functionals' range for this value. Either side may be wrong, as where one determinant describes a species badly. Its own record has more doubts.", "ωB97M-V": 12.09, "PBE0-D3(BJ)": 11.98, "r²SCAN-D4": 12.04, "B2GP-PLYP-D3(BJ)": 14.3, "CCSD(T)": 12.46}, {"member": "CrO2Me2 (X = Me)", "note": "The double hybrid lies 2.16 eV outside the other functionals' range for this value. Either side may be wrong, as where one determinant describes a species badly. In the reference determinant of CCSD(T), CrO2Me2⁺ at the neutral's structure is a mixture of spins (⟨S²⟩ is 1.12, against 0.75 for a pure doublet), which makes CCSD(T) and B2GP-PLYP-D3(BJ) less sure. Its own record has more doubts.", "ωB97M-V": 11.17, "PBE0-D3(BJ)": 10.92, "r²SCAN-D4": 10.73, "B2GP-PLYP-D3(BJ)": 13.33, "CCSD(T)": 11.35}, {"member": "CrO2Et2 (X = Et)", "note": "The double hybrid lies 2.78 eV outside the other functionals' range for this value. Either side may be wrong, as where one determinant describes a species badly. In the reference determinant of CCSD(T), CrO2Et2⁺ at the neutral's structure is a mixture of spins (⟨S²⟩ is 1.46, against 0.75 for a pure doublet), which makes CCSD(T) and B2GP-PLYP-D3(BJ) less sure. Its own record has more doubts.", "ωB97M-V": 10.21, "PBE0-D3(BJ)": 9.94, "r²SCAN-D4": 9.68, "B2GP-PLYP-D3(BJ)": 12.99, "CCSD(T)": 10.53}, {"member": "CrO2F2 (X = F)", "note": "ωB97M-V is 0.39 eV from CCSD(T) for this value, so the main value is unsure. The double hybrid lies 1.99 eV outside the other functionals' range for this value. Either side may be wrong, as where one determinant describes a species badly. Its own record has more doubts.", "ωB97M-V": 12.87, "PBE0-D3(BJ)": 12.73, "r²SCAN-D4": 12.61, "B2GP-PLYP-D3(BJ)": 14.86, "CCSD(T)": 13.26}, {"member": "CrO2Cl2 (X = Cl)", "note": "The double hybrid lies 2.95 eV outside the other functionals' range for this value. Either side may be wrong, as where one determinant describes a species badly. In the reference determinant of CCSD(T), CrO2Cl2⁺ at the neutral's structure is a mixture of spins (⟨S²⟩ is 1.45, against 0.75 for a pure doublet), which makes CCSD(T) and B2GP-PLYP-D3(BJ) less sure.", "ωB97M-V": 12.01, "PBE0-D3(BJ)": 11.82, "r²SCAN-D4": 11.73, "B2GP-PLYP-D3(BJ)": 14.96, "CCSD(T)": 12.32}, {"member": "CrO2Br2 (X = Br)", "note": "The double hybrid lies 0.72 eV outside the other functionals' range for this value. Either side may be wrong, as where one determinant describes a species badly. In the reference determinant of CCSD(T), CrO2Br2⁺ at the neutral's structure is a mixture of spins (⟨S²⟩ is 1.45, against 0.75 for a pure doublet), which makes CCSD(T) and B2GP-PLYP-D3(BJ) less sure.", "ωB97M-V": 10.93, "PBE0-D3(BJ)": 10.82, "r²SCAN-D4": 10.79, "B2GP-PLYP-D3(BJ)": 11.65, "CCSD(T)": 11.27}, {"member": "CrO2I2 (X = I)", "note": "The double hybrid lies 1.47 eV outside the other functionals' range for this value. Either side may be wrong, as where one determinant describes a species badly. In ωB97M-V, CrO2I2⁺ at the neutral's structure is a mixture of spins (⟨S²⟩ is 1.00, against 0.75 for a pure doublet), and no energy is corrected for that.", "ωB97M-V": 9.62, "PBE0-D3(BJ)": 9.59, "r²SCAN-D4": 9.57, "B2GP-PLYP-D3(BJ)": 11.09, "CCSD(T)": 9.96}, {"member": "CrO2(NH2)2 (X = NH2, amido)", "note": "The double hybrid lies 2.23 eV outside the other functionals' range for this value. Either side may be wrong, as where one determinant describes a species badly. In ωB97M-V, CrO2(NH2)2⁺ at the neutral's structure is a mixture of spins (⟨S²⟩ is 0.93, against 0.75 for a pure doublet), and no energy is corrected for that. Its own record has more doubts.", "ωB97M-V": 9.39, "PBE0-D3(BJ)": 9.25, "r²SCAN-D4": 9.19, "B2GP-PLYP-D3(BJ)": 11.62, "CCSD(T)": 9.51}, {"member": "CrO2(NMe2)2 (X = NMe2, dimethylamido)", "note": "The double hybrid lies 2.61 eV outside the other functionals' range for this value. Either side may be wrong, as where one determinant describes a species badly. In ωB97M-V, CrO2(NMe2)2⁺ at the neutral's structure is a mixture of spins (⟨S²⟩ is 1.01, against 0.75 for a pure doublet), and no energy is corrected for that.", "ωB97M-V": 7.85, "PBE0-D3(BJ)": 7.74, "r²SCAN-D4": 7.7, "B2GP-PLYP-D3(BJ)": 10.46}, {"member": "CrO2(NEtMe)2 (X = NEtMe, ethylmethylamido)", "note": "The double hybrid lies 2.52 eV outside the other functionals' range for this value. Either side may be wrong, as where one determinant describes a species badly. In ωB97M-V, CrO2(NEtMe)2⁺ at the neutral's structure is a mixture of spins (⟨S²⟩ is 1.00, against 0.75 for a pure doublet), and no energy is corrected for that.", "ωB97M-V": 7.71, "PBE0-D3(BJ)": 7.58, "r²SCAN-D4": 7.53, "B2GP-PLYP-D3(BJ)": 10.22}, {"member": "CrO2(OH)2 (X = OH, hydroxo)", "note": "The double hybrid lies 1.81 eV outside the other functionals' range for this value. Either side may be wrong, as where one determinant describes a species badly. In the reference determinant of CCSD(T), CrO2(OH)2⁺ at the neutral's structure is a mixture of spins (⟨S²⟩ is 1.08, against 0.75 for a pure doublet), which makes CCSD(T) and B2GP-PLYP-D3(BJ) less sure.", "ωB97M-V": 11.8, "PBE0-D3(BJ)": 11.61, "r²SCAN-D4": 11.45, "B2GP-PLYP-D3(BJ)": 13.61, "CCSD(T)": 12.07}, {"member": "CrO2(OEt)2 (X = OEt, ethoxo)", "note": "The double hybrid lies 2.96 eV outside the other functionals' range for this value. Either side may be wrong, as where one determinant describes a species badly. In the reference determinant of B2GP-PLYP-D3(BJ), CrO2(OEt)2⁺ at the neutral's structure is a mixture of spins (⟨S²⟩ is 2.07, against 0.75 for a pure doublet), which makes B2GP-PLYP-D3(BJ) less sure.", "ωB97M-V": 10.36, "PBE0-D3(BJ)": 10.09, "r²SCAN-D4": 9.89, "B2GP-PLYP-D3(BJ)": 13.33}, {"member": "CrO2(OiPr)2 (X = OiPr, isopropoxo)", "note": "The double hybrid lies 2.99 eV outside the other functionals' range for this value. Either side may be wrong, as where one determinant describes a species badly. In the reference determinant of B2GP-PLYP-D3(BJ), CrO2(OiPr)2⁺ at the neutral's structure is a mixture of spins (⟨S²⟩ is 2.07, against 0.75 for a pure doublet), which makes B2GP-PLYP-D3(BJ) less sure.", "ωB97M-V": 10.17, "PBE0-D3(BJ)": 9.86, "r²SCAN-D4": 9.62, "B2GP-PLYP-D3(BJ)": 13.16}], "agreement": {"margin": 0.05, "all methods": {"on_each_member's_sign": {"agree": 13, "disagree": 0}, "on_each_pair's_order": {"agree": 67, "disagree": 8, "too_close_to_tell": 3}}, "PBE0-D3(BJ) against ωB97M-V": {"on_each_member's_sign": {"agree": 13, "disagree": 0}, "on_each_pair's_order": {"agree": 77, "disagree": 0, "too_close_to_tell": 1}, "mean_difference": -0.173, "mean_absolute_difference_as_percent_of_the_mean_size": 1.7, "mean_absolute_difference_in_changes_between_members_as_percent_of_their_mean_size": 5.2}, "r²SCAN-D4 against ωB97M-V": {"on_each_member's_sign": {"agree": 13, "disagree": 0}, "on_each_pair's_order": {"agree": 75, "disagree": 1, "too_close_to_tell": 2}, "mean_difference": -0.281, "mean_absolute_difference_as_percent_of_the_mean_size": 2.7, "mean_absolute_difference_in_changes_between_members_as_percent_of_their_mean_size": 11.1}, "B2GP-PLYP-D3(BJ) against ωB97M-V": {"on_each_member's_sign": {"agree": 13, "disagree": 0}, "on_each_pair's_order": {"agree": 69, "disagree": 6, "too_close_to_tell": 3}, "mean_difference": 2.26, "mean_absolute_difference_as_percent_of_the_mean_size": 21.6, "mean_absolute_difference_in_changes_between_members_as_percent_of_their_mean_size": 40.7}, "CCSD(T) against ωB97M-V": {"on_each_member's_sign": {"agree": 9, "disagree": 0}, "on_each_pair's_order": {"agree": 36, "disagree": 0}, "mean_difference": 0.293, "mean_absolute_difference_as_percent_of_the_mean_size": 2.6, "mean_absolute_difference_in_changes_between_members_as_percent_of_their_mean_size": 7.1}}}, {"quantity": "the adiabatic ionisation energy, in eV"}, {"quantity": "the adiabatic electron affinity, in eV", "methods_and_checks": ["Single points in PySCF, in a triple-zeta basis with diffuse functions (quadruple zeta for CCSD(T)), on ωB97X-D3(BJ) structures, with a shared spin–orbit shift and, unless the value is vertical, zero-point energy. A member may never have been made. Each ion has the lowest form that any start reached. Other isomers weren't searched for, and may lie lower. The check that follows covers only the members that are marked as within it. On 36 measured adiabatic electron affinities of transition metals' compounds (mostly oxides and carbonyls, with only two halides), ωB97M-V is off by a mean of 0.20 eV (9.8%), which passes the limit of 12% that was set beforehand, as do its trends."], "members": [{"member": "CrO2H2 (X = H)", "note": "ωB97M-V is 0.35 eV from CCSD(T) for this value, so the main value is unsure. The double hybrid lies 0.80 eV outside the other functionals' range for this value. Either side may be wrong, as where one determinant describes a species badly. Its own record has more doubts.", "ωB97M-V": 3.39, "PBE0-D3(BJ)": 3.33, "r²SCAN-D4": 3.03, "B2GP-PLYP-D3(BJ)": 2.23, "CCSD(T)": 3.04}, {"member": "CrO2Me2 (X = Me)", "note": "ωB97M-V is 0.36 eV from CCSD(T) for this value, so the main value is unsure. In the reference determinant of B2GP-PLYP-D3(BJ), CrO2Me2⁻ is a mixture of spins (⟨S²⟩ is 0.92, against 0.75 for a pure doublet), which makes B2GP-PLYP-D3(BJ) less sure.", "ωB97M-V": 2.78, "PBE0-D3(BJ)": 2.65, "r²SCAN-D4": 2.3, "B2GP-PLYP-D3(BJ)": 1.7, "CCSD(T)": 2.42}, {"member": "CrO2Et2 (X = Et)", "note": "ωB97M-V is 0.37 eV from CCSD(T) for this value, so the main value is unsure. In the reference determinant of B2GP-PLYP-D3(BJ), CrO2Et2⁻ is a mixture of spins (⟨S²⟩ is 0.90, against 0.75 for a pure doublet), which makes B2GP-PLYP-D3(BJ) less sure.", "ωB97M-V": 2.71, "PBE0-D3(BJ)": 2.55, "r²SCAN-D4": 2.2, "B2GP-PLYP-D3(BJ)": 1.64, "CCSD(T)": 2.34}, {"member": "CrO2F2 (X = F)", "note": "ωB97M-V is 0.54 eV from CCSD(T) for this value, so the main value is unsure. CCSD(T) is unsure, since its triples move it by 0.82 eV for this value. Its own record has more doubts.", "ωB97M-V": 3.85, "PBE0-D3(BJ)": 3.66, "r²SCAN-D4": 3.15, "B2GP-PLYP-D3(BJ)": 1.84, "CCSD(T)": 3.31}, {"member": "CrO2Cl2 (X = Cl)", "note": "ωB97M-V is 0.58 eV from CCSD(T) for this value, so the main value is unsure. CCSD(T) is unsure, since its triples move it by 0.80 eV for this value. Its own record has more doubts.", "ωB97M-V": 4.21, "PBE0-D3(BJ)": 3.98, "r²SCAN-D4": 3.53, "CCSD(T)": 3.63}, {"member": "CrO2Br2 (X = Br)", "note": "ωB97M-V is 0.59 eV from CCSD(T) for this value, so the main value is unsure. CCSD(T) is unsure, since its triples move it by 0.80 eV for this value. Its own record has more doubts.", "ωB97M-V": 4.25, "PBE0-D3(BJ)": 3.99, "r²SCAN-D4": 3.54, "CCSD(T)": 3.66}, {"member": "CrO2I2 (X = I)", "note": "ωB97M-V is 0.65 eV from CCSD(T) for this value, so the main value is unsure. CCSD(T) is unsure, since its triples move it by 0.80 eV for this value. Its own record has more doubts.", "ωB97M-V": 4.3, "PBE0-D3(BJ)": 4.01, "r²SCAN-D4": 3.58, "CCSD(T)": 3.65}, {"member": "CrO2(NH2)2 (X = NH2, amido)", "note": "ωB97M-V is 0.48 eV from CCSD(T) for this value, so the main value is unsure. CCSD(T) is unsure, since its triples move it by 0.71 eV for this value. Its own record has more doubts.", "ωB97M-V": 2.35, "PBE0-D3(BJ)": 2.15, "r²SCAN-D4": 1.75, "B2GP-PLYP-D3(BJ)": 0.84, "CCSD(T)": 1.87}, {"member": "CrO2(NMe2)2 (X = NMe2, dimethylamido)", "note": "The double hybrid lies 0.96 eV outside the other functionals' range for this value. Either side may be wrong, as where one determinant describes a species badly.", "ωB97M-V": 2.25, "PBE0-D3(BJ)": 1.99, "r²SCAN-D4": 1.59, "B2GP-PLYP-D3(BJ)": 0.64}, {"member": "CrO2(NEtMe)2 (X = NEtMe, ethylmethylamido)", "note": "The double hybrid lies 0.96 eV outside the other functionals' range for this value. Either side may be wrong, as where one determinant describes a species badly.", "ωB97M-V": 2.25, "PBE0-D3(BJ)": 2.0, "r²SCAN-D4": 1.6, "B2GP-PLYP-D3(BJ)": 0.64}, {"member": "CrO2(OH)2 (X = OH, hydroxo)", "note": "ωB97M-V is 0.50 eV from CCSD(T) for this value, so the main value is unsure. CCSD(T) is unsure, since its triples move it by 0.77 eV for this value. Its own record has more doubts.", "ωB97M-V": 2.99, "PBE0-D3(BJ)": 2.79, "r²SCAN-D4": 2.33, "B2GP-PLYP-D3(BJ)": 1.32, "CCSD(T)": 2.48}, {"member": "CrO2(OEt)2 (X = OEt, ethoxo)", "note": "The double hybrid lies 1.00 eV outside the other functionals' range for this value. Either side may be wrong, as where one determinant describes a species badly. In the reference determinant of B2GP-PLYP-D3(BJ), CrO2(OEt)2⁻ is a mixture of spins (⟨S²⟩ is 0.97, against 0.75 for a pure doublet), which makes B2GP-PLYP-D3(BJ) less sure.", "ωB97M-V": 2.83, "PBE0-D3(BJ)": 2.62, "r²SCAN-D4": 2.15, "B2GP-PLYP-D3(BJ)": 1.15}, {"member": "CrO2(OiPr)2 (X = OiPr, isopropoxo)", "note": "The double hybrid lies 0.99 eV outside the other functionals' range for this value. Either side may be wrong, as where one determinant describes a species badly. In the reference determinant of B2GP-PLYP-D3(BJ), CrO2(OiPr)2⁻ is a mixture of spins (⟨S²⟩ is 0.97, against 0.75 for a pure doublet), which makes B2GP-PLYP-D3(BJ) less sure.", "ωB97M-V": 2.84, "PBE0-D3(BJ)": 2.62, "r²SCAN-D4": 2.15, "B2GP-PLYP-D3(BJ)": 1.15}]}, {"quantity": "the peak of the total cross section for ionisation by electrons, in Å²", "methods_and_checks": ["The binary-encounter-Bethe (BEB) model, on PySCF's Hartree–Fock orbitals with its threshold moved to DFT's ionisation energy, or on G₀W₀'s levels from ωB97X-D3(BJ). Both have core potentials beyond Ne. On 1 measured peak cross section of a transition metal's compound, BEB on Hartree–Fock's levels is off by 0.30 Å² (2.0%), but that is too few to judge."], "members": [{"member": "CrO2H2 (X = H)", "BEB on Hartree–Fock's levels": 6.26, "BEB on G₀W₀'s levels": 7.13}, {"member": "CrO2Me2 (X = Me)", "BEB on Hartree–Fock's levels": 10.9, "BEB on G₀W₀'s levels": 12.8}, {"member": "CrO2Et2 (X = Et)", "BEB on Hartree–Fock's levels": 15.9, "BEB on G₀W₀'s levels": 18.6}, {"member": "CrO2F2 (X = F)", "BEB on Hartree–Fock's levels": 6.76, "BEB on G₀W₀'s levels": 8.21}, {"member": "CrO2Cl2 (X = Cl)", "BEB on Hartree–Fock's levels": 10.5, "BEB on G₀W₀'s levels": 12.3}, {"member": "CrO2Br2 (X = Br)", "BEB on Hartree–Fock's levels": 12.0, "BEB on G₀W₀'s levels": 14.0}, {"member": "CrO2I2 (X = I)", "BEB on Hartree–Fock's levels": 14.3, "BEB on G₀W₀'s levels": 16.3}, {"member": "CrO2(NH2)2 (X = NH2, amido)", "note": "CrO2(NH2)2 keeps 1 imaginary mode, of up to 63i cm⁻¹, which pushing the atoms that way didn't remove.", "BEB on Hartree–Fock's levels": 10.3, "BEB on G₀W₀'s levels": 12.2}, {"member": "CrO2(NMe2)2 (X = NMe2, dimethylamido)", "BEB on Hartree–Fock's levels": 20.0, "BEB on G₀W₀'s levels": 23.6}, {"member": "CrO2(NEtMe)2 (X = NEtMe, ethylmethylamido)", "BEB on Hartree–Fock's levels": 24.9, "BEB on G₀W₀'s levels": 29.2}, {"member": "CrO2(OH)2 (X = OH, hydroxo)", "BEB on Hartree–Fock's levels": 8.49, "BEB on G₀W₀'s levels": 10.3}, {"member": "CrO2(OEt)2 (X = OEt, ethoxo)", "BEB on Hartree–Fock's levels": 17.8, "BEB on G₀W₀'s levels": 21.1}, {"member": "CrO2(OiPr)2 (X = OiPr, isopropoxo)", "BEB on Hartree–Fock's levels": 22.5, "BEB on G₀W₀'s levels": 26.6}], "agreement": {"BEB on G₀W₀'s levels against BEB on Hartree–Fock's levels": {"on_each_member's_sign": {"agree": 13, "disagree": 0}, "on_each_pair's_order": {"agree": 78, "disagree": 0}, "mean_difference": 2.44, "mean_absolute_difference_as_percent_of_the_mean_size": 17.6, "mean_absolute_difference_in_changes_between_members_as_percent_of_their_mean_size": 17.3}}}, {"quantity": "the mean static electronic polarisability, in Å³", "methods_and_checks": ["ωB97M-V without its VV10 term, in PySCF, with all electrons in x2c-TZVPPall and diffuse functions. The polarisability is the electronic part alone, from the dipole in small static fields. The check that follows covers only the members that are marked as within it. On 16 measured polarisabilities (of hydrides, halides, three metallocenes and OsO4), ωB97M-V is off by a mean of 0.31 Å³ (3.6%), which passes the limit of 6% that was set beforehand, as do its trends."], "members": [{"member": "CrO2H2 (X = H)", "ωB97M-V": 6.2}, {"member": "CrO2Me2 (X = Me)", "ωB97M-V": 10.2}, {"member": "CrO2Et2 (X = Et)", "ωB97M-V": 14.4}, {"member": "CrO2F2 (X = F)", "ωB97M-V": 5.68}, {"member": "CrO2Cl2 (X = Cl)", "ωB97M-V": 10.2}, {"member": "CrO2Br2 (X = Br)", "ωB97M-V": 12.6}, {"member": "CrO2I2 (X = I)", "ωB97M-V": 16.9}, {"member": "CrO2(NH2)2 (X = NH2, amido)", "note": "CrO2(NH2)2 keeps 1 imaginary mode, of up to 63i cm⁻¹, which pushing the atoms that way didn't remove.", "ωB97M-V": 9.16}, {"member": "CrO2(NMe2)2 (X = NMe2, dimethylamido)", "ωB97M-V": 17.4}, {"member": "CrO2(NEtMe)2 (X = NEtMe, ethylmethylamido)", "ωB97M-V": 20.8}, {"member": "CrO2(OH)2 (X = OH, hydroxo)", "ωB97M-V": 7.25}, {"member": "CrO2(OEt)2 (X = OEt, ethoxo)", "ωB97M-V": 14.8}, {"member": "CrO2(OiPr)2 (X = OiPr, isopropoxo)", "ωB97M-V": 18.8}]}]}